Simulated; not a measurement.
{"formula": "C5H8ClN5O6", "space_group": "P-1", "property": "refractive index and optical absorption", "method": {"name": "r²SCAN+rVV10 by independent particles, moved to HSE06's gap, without excitons, local fields, phonons or spin–orbit coupling", "program": "dft", "known_error": "In our tests on three crystals of molecules or rare-gas atoms the refractive index was 6 to 9% too high, partly because their relaxed cells are denser than the measured ones."}, "notes": ["Local fields, which are strong in a molecule or a molecular ion, would lower the index most along its bonds, and can halve the birefringence, though they hardly changed a carbonate's.", "The onsets rest on HSE06's gap, which is too narrow in such crystals, and leave out excitons, which lower a real edge and so take back much of that error, or reverse it. In our two tests, that gap lay 0.3 and 0.4 eV above the measured edge of absorption.", "Coordinates of k are in the reciprocal axes of the conventional cell.", "The remaining notes are on the crystal's structure and ground state.", "In a crystal of molecules, the gap in r²SCAN+rVV10 was typically 35 to 45% narrower than by G₀W₀ in our tests."], "caution": "Some of these results are doubtful; see the notes after them.", "values": {"refractive_index_at_long_wavelengths": 1.76, "electronic_permittivity": 3.11, "refractive_index_at_589_nm": 1.82, "refractive_index_at_589_nm_by_polarisation": {"at 51° from a": 1.53, "at 29° from b": 1.85, "at 39° from c": 2.03}, "birefringence_at_long_wavelengths": 0.409, "birefringence_at_589_nm": 0.493, "abbe_number": 17, "onset_of_direct_absorption_at_1_per_μm_eV": 3.66, "onset_above_band_gap_eV": 0.0, "onset_of_direct_absorption_at_10_per_μm_eV": 3.69, "direct_absorption_at_589_nm_per_μm": 0, "efficiency_of_an_ideal_solar_cell_0.5_μm_thick_by_direct_absorption_percent": 0.7}, "structure": {"cell": {"a": 4.772, "b": 9.715, "c": 9.907, "alpha": 99.76, "beta": 96.39, "gamma": 90.96}, "sites": [["C", "2i", 0.0029, 0.4315, 0.1968], ["C", "2i", 0.0728, 0.2698, 0.5345], ["C", "2i", 0.1012, 0.2557, 0.0386], ["C", "2i", 0.1218, 0.4966, 0.6895], ["C", "2i", 0.2205, 0.479, 0.1288], ["H", "2i", 0.0517, 0.9126, 0.5924], ["H", "2i", 0.0961, 0.1549, 0.9735], ["H", "2i", 0.1486, 0.6675, 0.2998], ["H", "2i", 0.21, 0.7709, 0.837], ["H", "2i", 0.2461, 0.8686, 0.4538], ["H", "2i", 0.3335, 0.2367, 0.3821], ["H", "2i", 0.3851, 0.394, 0.498], ["H", "2i", 0.4194, 0.3655, 0.9604], ["O", "2i", 0.0842, 0.99, 0.2257], ["O", "2i", 0.3036, 0.5486, 0.6317], ["O", "2i", 0.3447, 0.5967, 0.1462], ["O", "2i", 0.4444, 0.8998, 0.0932], ["O", "2i", 0.4867, 0.0765, 0.663], ["O", "2i", 0.4975, 0.875, 0.7682], ["N", "2i", 0.0104, 0.3598, 0.6469], ["N", "2i", 0.0611, 0.7071, 0.8632], ["N", "2i", 0.0821, 0.8471, 0.5047], ["N", "2i", 0.274, 0.3633, 0.0311], ["N", "2i", 0.2856, 0.2991, 0.4687], ["Cl", "2i", 0.3874, 0.9827, 0.2203]], "relaxed_in": "r²SCAN+rVV10", "starting_structure": "a measured one from the Crystallography Open Database"}, "ground_state": {"method": "r²SCAN+rVV10", "program": "dft", "energy_above_hull_meV_per_atom": 415, "magnetic_order": "none"}, "notes_on_the_results": {"notes": ["Every transition is moved up by 0.76 eV, which makes the least direct gap 3.66 eV, as in HSE06. That is also its band gap, to within 0.02 eV.", "The transition across r²SCAN+rVV10's least direct gap, at the zone-boundary point k = (0.5, 0, 0), is allowed: its Kane energy 2|p|²/m is 1.22 eV, as a mean over polarisations.", "Some polarisation reaches 1 per μm at 3.66 eV, but from 4.80 to 5.08 eV none does, and only at 5.29 eV do they all. The first polarisation lies at 36° from c and the last at 51° from b, 87° apart. In between, the strongest absorption falls back to 0.00 per μm, at 4.90 eV.", "Up to 11 eV, the mean ε₂, smoothed by 0.1 eV, has 5 peaks, of which the lowest in energy and the most prominent are 2.8 at 3.9 eV, 2.1 at 6.3 eV, 1.9 at 8.1 eV and 2.8 at 9.5 eV.", "A weaker band lies below the main absorption, and the onset at 1 per μm may be either's."]}, "run_times": {"this_property": ["HSE06 single point with band energies (50 atoms, 30 k-points, bands at 7 k-points): 37 s on 32 vCPUs (AMD EPYC).", "r²SCAN+rVV10 single point with independent-particle optics (50 atoms, 48 k-points, 210 bands, k·p interpolation between the k-points): 45 s on 16 vCPUs (AMD EPYC).", "r²SCAN+rVV10 single point with independent-particle optics (50 atoms, 48 k-points, 1 k-point for the optics, 69 empty bands): 30 s on 16 vCPUs (AMD EPYC).", "Together these used 40 vCPU-minutes."]}}